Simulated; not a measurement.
{"formula": "Ga3AlP4", "space_group": "P-43m", "property": "a calculation that gave no result", "of": {"calculation": "a search for hops in a learned potential", "settings": {"ion": "P", "by": "interstitial"}}, "method": {"name": "a search for hops in a learned potential, for the crystal as relaxed in r²SCAN", "program": "UPET 0.3.1, and the DFT code"}, "notes": ["The remaining notes are on the crystal's structure and ground state.", "The gap in r²SCAN is typically 20 to 30% too narrow, by our tests."], "structure": {"cell": {"a": 5.46}, "sites": [["Ga", "3c", 0, 0.5, 0.5], ["Al", "1a", 0, 0, 0], ["P", "4e", 0.25, 0.25, 0.25]], "relaxed_in": "r²SCAN", "starting_structure": "an ordered model of a disordered alloy, made by putting other elements into a structure from the Materials Project or the Crystallography Open Database and relaxing it with the learned potential PET-OMat"}, "ground_state": {"method": "r²SCAN", "program": "dft", "energy_above_hull_meV_per_atom": 3, "magnetic_order": "none"}, "notes_on_the_results": {"notes": ["No barrier is given for interstitial P, since the learned potential PET-MAD lets the extra P bond to another, as a neutral atom would and an ion wouldn't, so it may have missed the ion's own hops. So DFT had no sound path to calculate. The search ran in the learned potential PET-MAD, in a supercell of 64 atoms that repeats every 10.9 Å, with the crystal's lattice held. The interstitial and its saddles were then relaxed again in a cell of 256 atoms (18.9 Å), whose energies are given. The potential has no notion of charge. The interstitial can rest in several forms. Form A is a pair of P atoms 2.12 Å apart that share one P site. Form B, which is 0.05 eV lower, is at (0.20, 0.39, 0.61), with 1 Ga at 2.20 Å, 2 more Ga at 2.95 Å and 1 Al at 3.07 Å. Form C, which is 0.28 eV higher, is a pair of P atoms 2.05 Å apart that share one P site. Energies are counted from the interstitial's lowest form. The interstitial's lowest hops are one from form A to form A, of 1.62 Å along ⟨110⟩, with its saddle at 0.34 eV; one from form A to form C, of 0.96 Å, at 0.34 eV; one from form A to form A, in which 3 atoms move together, by 1.74, 1.13 and 1.13 Å, at 0.51 eV; one from form B to form A, in which 2 atoms move together, by 1.74 and 1.13 Å, at 0.59 eV. Of 14 candidate hops, 7 were followed to a saddle, and 3 of those proved to be several hops in a row. As the potential relaxes them, without DFT, the hops that it followed to a saddle cross the crystal in all three directions at 0.51 eV. That figure doesn't count as a value. Every barrier, place, length and energy here, but the perfect crystal's, comes from structures that the learned potential relaxed and DFT didn't. In the supercell the potential has 0.47 eV for the saddle that limits its own easiest path, and on the same structures, with no atom moved, a second potential, PET-OMat, has 0.21 eV."]}, "run_times": {"this_calculation": ["The learned potential PET-MAD, relaxations and nudged elastic bands for an interstitial's hops (65 atoms, at least 7 paths, minima and saddles relaxed again with 257 atoms): 32 min on 16 vCPUs (Intel Xeon)."]}}